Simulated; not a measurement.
{"formula": "Fr2MoBr6", "space_group": "Fm-3m", "property": "magnetic ground state among collinear orders", "method": {"name": "r²SCAN+U+rVV10 (U = 2.7 eV on Mo)", "program": "dft", "known_error": "On oxides and halides with a U in our tests, it told rightly whether a magnet has a net moment or is an antiferromagnet in 158 of 184, missed measured ordered moments by 0.3 μB on average, and gave an order to 10 of 11 that really have none."}, "notes": ["The moments are spins alone, and a site's is that within a sphere whose radius is about 0.4 of its atom's shortest bond. That holds only a third to three quarters of a 4d or 5d ion's spin.", "The values with spin–orbit coupling rest on a further run, with no atom moved and the spins started along c. All the others leave it out.", "Nearly all the compounds of Fr from which the hull is built are copies of like elements' compounds, so a missing competing phase is likelier than usual."], "caution": "Some of these results are doubtful; see the notes after them.", "structure": {"cell": {"a": 10.79}, "sites": [["Fr", "8c", 0.25, 0.25, 0.25], ["Mo", "4a", 0, 0, 0], ["Br", "24e", 0.2377, 0, 0]], "relaxed_in": "r²SCAN+U+rVV10 (U = 2.7 eV on Mo)", "starting_structure": "a guess, made by putting other elements into another crystal's structure, with its cell estimated from like compounds, by learned potentials and a fit to DFT's volumes"}, "values": {"magnetic_order": "ferromagnetic", "kind_of_order_is_decided_in_this_method": false, "net_moment_μB_per_formula_unit": 2.0, "magnetisation_T": 0.074, "site_moments_μB": {"Mo": 1.62}, "with_spin_orbit": {"sizes_of_spin_moments_μB": {"Mo": 1.62}, "net_spin_moment_μB_per_formula_unit": 2.0}, "without_it_on_the_same_k_points": {"sizes_of_spin_moments_μB": {"Mo": 1.62}, "net_spin_moment_μB_per_formula_unit": 2.0}, "list_of_orders": [{"order": "parallel spins", "energy_meV_per_magnetic_atom": 0}, {"order": "spins opposed in half of the Mo–Mo pairs at 7.63 Å", "energy_meV_per_magnetic_atom": 0.4}, {"order": "spins opposed in 2/3 of the Mo–Mo pairs at 7.63 Å", "energy_meV_per_magnetic_atom": 1.1}, {"order": "no moments", "energy_meV_per_magnetic_atom": 1790}]}, "ground_state": {"method": "r²SCAN+U+rVV10", "program": "dft", "energy_above_hull_meV_per_atom": 1}, "notes_on_the_results": {"notes": ["By their coarse meshes of k-points, the list's energies can be several meV off.", "The magnetic order is undecided, since the lowest states are too close to rank with confidence. One of them has opposed spins and no net moment, and the values are for another. The spins lie 7.6 Å or more apart and hardly couple, so they would be paramagnetic at all but the lowest temperatures.", "This is the lowest state found from four collinear starts. The list's distances and energies, per Mo, are from rougher runs with fewer k-points, on the structure relaxed from parallel spins. With the full k-points, and relaxed only where that promised a gain, the best other state lies 0.4 meV per Mo higher. The gap depends on the order: in r²SCAN+U+rVV10 and on the same k-points, another state, with opposed spins and no net moment, has a gap that is 0.16 eV wider. In the list, the state at +1790 is a metal.", "The electrons with a U may settle in several states, and this is the lowest that a search found in this cell. The orbitals with a U have less symmetry than the starting structure, and the atoms were free to follow. A run that starts from free atoms' orbitals, with high parallel spins, ends instead in a metal. That lies 25 meV per atom above the lowest state that a search of the orbitals finds, with both on a starting guess that a learned potential had relaxed and DFT hadn't.", "The gap in r²SCAN+U+rVV10 may be too narrow, but a U on Mo or W can also open a gap in a crystal that is really a metal."]}}